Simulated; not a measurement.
{"formula": "Y5CoAg2", "space_group": "Pbam", "property": "orbital make-up of the electronic states", "method": {"name": "r²SCAN, with Löwdin's projections of the states", "program": "our DFT code", "known_error": "In our tests on 61 crystals, our DFT code and VASP agreed within 0.05 eV on a centre and 1 point on a share nine times in ten, but another choice of orbitals often changes a share by 10 to 60% of itself, and typically moves a centre by 0.1 eV, or by 0.3 for an early metal's d and 0.7 for a metal's p."}, "notes": ["Our DFT code projects the states on free atoms' orbitals, made orthogonal by Löwdin's method, and our own script averages over energy, so counts and shares are approximate.", "A shell's centre is the mean energy of the middle 80% of its filled states, over all its element's atoms, and its marks are the means around their 10% and 90% points. Its count includes its share of the bonds, so a formally empty shell has one too.", "Energies are from the Fermi level, and states are counted down to −12 eV, or −17 for Y 4d. A shell may have gaps between its marks, so its centre is a mean and needn't be a level. Weight in a distant band can pull a mark far out, and the centre too.", "Densities of states are of both spins, and are converged to about 5%, except beside narrow peaks and in dips. Those at the Fermi level are averaged over about 0.1 eV, so beside a steep edge they take in its tail.", "The rest of the states lies in shells that aren't named, such as most elements' outer s, or in no orbital, as between the atoms. Most metals' empty p shells aren't projected on, so their neighbours' counts and shares take in part of that weight.", "The d shell of Y is wide enough to take in part of the neighbours' states, so its weight in the filled states and at the Fermi level can be too high.", "The remaining notes are on the crystal's structure and ground state.", "r²SCAN puts the magnetic metals Cr, Fe and Co too low in energy beside many of their compounds, so one that has been made can seem unstable, most of all where that element is among its competing phases."], "values": {"filled_shells": {"Y 4d": {"electrons_per_atom": 2.1, "centre_eV": -1.49, "lower_mark_eV": -3.8, "upper_mark_eV": -0.2}, "Co 3d": {"electrons_per_atom": 8.0, "centre_eV": -1.76, "lower_mark_eV": -2.2, "upper_mark_eV": -1.3}, "Ag 4d": {"electrons_per_atom": 9.7, "centre_eV": -5.34, "lower_mark_eV": -5.5, "upper_mark_eV": -5.1}}, "states_at_the_fermi_level_per_eV_per_atom": 0.85, "mean_states_per_eV_per_atom_in_ranges_from_the_fermi_level": {"−1.5 to 0 eV": 0.71, "−0.3 to 0 eV": 0.99, "0 to 0.3 eV": 0.89, "0 to 1.5 eV": 1.1}, "shares_at_the_fermi_level_percent": {"Y 4d": 72, "Co 3d": 5, "Ag 4d": 1, "the rest": 22}, "states_at_the_fermi_level_per_eV_per_atom_of_its_element": {"Y 4d": 0.98, "Co 3d": 0.31, "Ag 4d": 0.04}}, "structure": {"cell": {"a": 8.814, "b": 11.731, "c": 4.022}, "sites": [["Y", "2a", 0, 0, 0], ["Y", "4g", 0.149, 0.3086, 0], ["Y", "4h", 0.1745, 0.5772, 0.5], ["Co", "2c", 0, 0.5, 0], ["Ag", "4h", 0.0638, 0.8242, 0.5]], "relaxed_in": "r²SCAN", "starting_structure": "a calculated one from the Alexandria database"}, "ground_state": {"method": "r²SCAN", "program": "our DFT code", "energy_above_hull_meV_per_atom": 40, "magnetic_order": "none"}, "notes_on_the_results": {"notes": ["Within 1.5 eV of the Fermi level the density of states, per eV and atom and averaged over about 0.1 eV, is highest (1.57) at +0.75 eV. Within 1.5 eV of the Fermi level it is lowest (0.37) at −1.05 eV."]}, "run_times": {"this_property": ["Our DFT code, r²SCAN single point with density of states (16 atoms, 108 k-points, 768-point k-mesh for the density of states): 65 s on 16 vCPUs (AMD EPYC)."]}}